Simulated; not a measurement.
{"formula": "Pb5Zr3Ti2O15", "space_group": "Cmm2", "property": "Raman spectrum", "method": {"name": "harmonic modes at Γ, from force constants, Born charges and Raman tensors by perturbation theory in r²SCAN, with Placzek's formula for a powder's areas at 532 nm and 300 K, off resonance", "program": "The DFT code, with our own scripts for the modes, their symmetries and their areas", "known_error": "In our tests on 40 insulators, half of 110 measured Raman lines were met within 1.4%, and nine in ten within 7%; none of those crystals had an imaginary mode at Γ."}, "notes": ["Strongest means of largest area. Widths aren't calculated, and a narrow line may stand taller.", "A mode whose frequency is imaginary or zero has no Raman strength.", "Only a few kinds of bond are examined in naming a mode's motion, so it may also stretch others.", "A negative frequency is an imaginary one.", "The vibrations are calculated without spin–orbit coupling, which can shift them with such heavy atoms.", "The remaining notes are on the crystal's structure and ground state.", "The gap in r²SCAN is typically 20 to 30% too narrow, by our tests."], "caution": "Some of these results are doubtful; see the notes after them.", "values": {"lines_allowed_by_symmetry": 72, "strongest_line_cm-1": null, "strongest_line_percent_of_area": null, "strongest_line_efficiency_1e-9_per_cm_per_sr": null, "total_efficiency_1e-9_per_cm_per_sr": null, "lines": [{"frequency_cm-1": -48, "symmetry": "B1", "area_percent_of_strongest": null, "kinetic_energy_and_motion": "Pb 57%, O 38%"}, {"frequency_cm-1": -40, "symmetry": "A2", "area_percent_of_strongest": null, "kinetic_energy_and_motion": "Pb 63%, O 37%"}, {"frequency_cm-1": -6, "symmetry": "B1", "area_percent_of_strongest": null, "kinetic_energy_and_motion": "Pb 78%, O 17%"}, {"frequency_cm-1": 36, "symmetry": "B2", "area_percent_of_strongest": null, "kinetic_energy_and_motion": "O 42%, Pb 41%"}, {"frequency_cm-1": 39, "symmetry": "B2", "area_percent_of_strongest": null, "kinetic_energy_and_motion": "Pb 93%"}, {"frequency_cm-1": 44, "symmetry": "B1", "area_percent_of_strongest": null, "kinetic_energy_and_motion": "Pb 77%"}, {"frequency_cm-1": 47, "symmetry": "A2", "area_percent_of_strongest": null, "kinetic_energy_and_motion": "Pb 89%"}, {"frequency_cm-1": 52, "symmetry": "A1", "area_percent_of_strongest": null, "kinetic_energy_and_motion": "Pb 89%"}, {"frequency_cm-1": 58, "symmetry": "B2", "area_percent_of_strongest": null, "kinetic_energy_and_motion": "Pb 83%"}, {"frequency_cm-1": 63, "symmetry": "A1", "area_percent_of_strongest": null, "kinetic_energy_and_motion": "Pb 90%"}, {"frequency_cm-1": 67, "symmetry": "A2", "area_percent_of_strongest": null, "kinetic_energy_and_motion": "O 55%, Pb 37%"}, {"frequency_cm-1": 74, "symmetry": "B2", "area_percent_of_strongest": null, "kinetic_energy_and_motion": "Pb 97%"}, {"frequency_cm-1": 75, "symmetry": "A1", "area_percent_of_strongest": null, "kinetic_energy_and_motion": "Pb 97%"}, {"frequency_cm-1": 77, "symmetry": "A1", "area_percent_of_strongest": null, "kinetic_energy_and_motion": "Pb 98%"}, {"frequency_cm-1": 81, "symmetry": "B2", "area_percent_of_strongest": null, "kinetic_energy_and_motion": "Pb 92%"}, {"frequency_cm-1": 95, "symmetry": "B1", "area_percent_of_strongest": null, "kinetic_energy_and_motion": "O 79%"}, {"frequency_cm-1": 104, "symmetry": "A2", "area_percent_of_strongest": null, "kinetic_energy_and_motion": "O 78%, Zr 15%"}, {"frequency_cm-1": 127, "symmetry": "B1", "area_percent_of_strongest": null, "kinetic_energy_and_motion": "O 89%"}, {"frequency_cm-1": 131, "symmetry": "A1", "area_percent_of_strongest": null, "kinetic_energy_and_motion": "Zr 52%, O 28%"}, {"frequency_cm-1": 131, "symmetry": "B2", "area_percent_of_strongest": null, "kinetic_energy_and_motion": "Zr 53%, O 28%"}, {"frequency_cm-1": 151, "symmetry": "A1", "area_percent_of_strongest": null, "kinetic_energy_and_motion": "Zr 41%, Pb 27%, O 24%"}, {"frequency_cm-1": 162, "symmetry": "A1", "area_percent_of_strongest": null, "kinetic_energy_and_motion": "Zr 59%, O 23%"}, {"frequency_cm-1": 185, "symmetry": "B1", "area_percent_of_strongest": null, "kinetic_energy_and_motion": "O 82%, Zr 16%"}, {"frequency_cm-1": 185, "symmetry": "B2", "area_percent_of_strongest": null, "kinetic_energy_and_motion": "Zr 47%, O 36%"}, {"frequency_cm-1": 186, "symmetry": "A1", "area_percent_of_strongest": null, "kinetic_energy_and_motion": "Zr 43%, O 33%"}, {"frequency_cm-1": 192, "symmetry": "A2", "area_percent_of_strongest": null, "kinetic_energy_and_motion": "O 87%"}, {"frequency_cm-1": 198, "symmetry": "B2", "area_percent_of_strongest": null, "kinetic_energy_and_motion": "O 49%, Ti 31%, Zr 19%"}, {"frequency_cm-1": 199, "symmetry": "B1", "area_percent_of_strongest": null, "kinetic_energy_and_motion": "O 64%, Zr 32%"}, {"frequency_cm-1": 205, "symmetry": "B2", "area_percent_of_strongest": null, "kinetic_energy_and_motion": "O 64%, Zr 33%"}, {"frequency_cm-1": 206, "symmetry": "A1", "area_percent_of_strongest": null, "kinetic_energy_and_motion": "O 84%"}, {"frequency_cm-1": 214, "symmetry": "B1", "area_percent_of_strongest": null, "kinetic_energy_and_motion": "O 72%"}, {"frequency_cm-1": 223, "symmetry": "A2", "area_percent_of_strongest": null, "kinetic_energy_and_motion": "O 90%"}, {"frequency_cm-1": 225, "symmetry": "B2", "area_percent_of_strongest": null, "kinetic_energy_and_motion": "O 54%, Ti 35%"}, {"frequency_cm-1": 238, "symmetry": "B2", "area_percent_of_strongest": null, "kinetic_energy_and_motion": "O 91%"}, {"frequency_cm-1": 251, "symmetry": "A2", "area_percent_of_strongest": null, "kinetic_energy_and_motion": "Zr 48%, O 40%"}, {"frequency_cm-1": 252, "symmetry": "A1", "area_percent_of_strongest": null, "kinetic_energy_and_motion": "O 85%"}, {"frequency_cm-1": 255, "symmetry": "B1", "area_percent_of_strongest": null, "kinetic_energy_and_motion": "O 74%"}, {"frequency_cm-1": 262, "symmetry": "B1", "area_percent_of_strongest": null, "kinetic_energy_and_motion": "O 90%"}, {"frequency_cm-1": 263, "symmetry": "B2", "area_percent_of_strongest": null, "kinetic_energy_and_motion": "O 86%"}, {"frequency_cm-1": 267, "symmetry": "A2", "area_percent_of_strongest": null, "kinetic_energy_and_motion": "O 99%"}, {"frequency_cm-1": 272, "symmetry": "B1", "area_percent_of_strongest": null, "kinetic_energy_and_motion": "O 87%"}, {"frequency_cm-1": 280, "symmetry": "A2", "area_percent_of_strongest": null, "kinetic_energy_and_motion": "O 97%"}, {"frequency_cm-1": 286, "symmetry": "A1", "area_percent_of_strongest": null, "kinetic_energy_and_motion": "O 78%, Zr 18%"}, {"frequency_cm-1": 292, "symmetry": "B1", "area_percent_of_strongest": null, "kinetic_energy_and_motion": "O 58%, Zr 35%"}, {"frequency_cm-1": 293, "symmetry": "B2", "area_percent_of_strongest": null, "kinetic_energy_and_motion": "O 85%"}, {"frequency_cm-1": 294, "symmetry": "A1", "area_percent_of_strongest": null, "kinetic_energy_and_motion": "O 83%"}, {"frequency_cm-1": 303, "symmetry": "A2", "area_percent_of_strongest": null, "kinetic_energy_and_motion": "O 85%"}, {"frequency_cm-1": 324, "symmetry": "B1", "area_percent_of_strongest": null, "kinetic_energy_and_motion": "Zr 35%, Ti 33%, O 28%"}, {"frequency_cm-1": 325, "symmetry": "B2", "area_percent_of_strongest": null, "kinetic_energy_and_motion": "Zr 45%, O 37%"}, {"frequency_cm-1": 332, "symmetry": "B2", "area_percent_of_strongest": null, "kinetic_energy_and_motion": "O 63%, Ti 30%"}, {"frequency_cm-1": 357, "symmetry": "A1", "area_percent_of_strongest": null, "kinetic_energy_and_motion": "O 44%, Ti 44%"}, {"frequency_cm-1": 373, "symmetry": "A1", "area_percent_of_strongest": null, "kinetic_energy_and_motion": "O 67%, Ti 32%"}, {"frequency_cm-1": 383, "symmetry": "A2", "area_percent_of_strongest": null, "kinetic_energy_and_motion": "Ti 66%, O 26%"}, {"frequency_cm-1": 415, "symmetry": "A1", "area_percent_of_strongest": null, "kinetic_energy_and_motion": "O 90%"}, {"frequency_cm-1": 430, "symmetry": "B2", "area_percent_of_strongest": null, "kinetic_energy_and_motion": "O 83%"}, {"frequency_cm-1": 448, "symmetry": "A1", "area_percent_of_strongest": null, "kinetic_energy_and_motion": "O 77%, Ti 22%"}, {"frequency_cm-1": 448, "symmetry": "B1", "area_percent_of_strongest": null, "kinetic_energy_and_motion": "O 100%; stretches Ti–O"}, {"frequency_cm-1": 457, "symmetry": "B2", "area_percent_of_strongest": null, "kinetic_energy_and_motion": "O 95%"}, {"frequency_cm-1": 510, "symmetry": "A2", "area_percent_of_strongest": null, "kinetic_energy_and_motion": "O 98%; stretches Ti–O"}, {"frequency_cm-1": 514, "symmetry": "B2", "area_percent_of_strongest": null, "kinetic_energy_and_motion": "O 95%; stretches Ti–O"}, {"frequency_cm-1": 516, "symmetry": "B1", "area_percent_of_strongest": null, "kinetic_energy_and_motion": "O 98%; stretches Ti–O"}, {"frequency_cm-1": 532, "symmetry": "A1", "area_percent_of_strongest": null, "kinetic_energy_and_motion": "O 93%"}, {"frequency_cm-1": 535, "symmetry": "B2", "area_percent_of_strongest": null, "kinetic_energy_and_motion": "O 94%"}, {"frequency_cm-1": 551, "symmetry": "A1", "area_percent_of_strongest": null, "kinetic_energy_and_motion": "O 94%"}, {"frequency_cm-1": 552, "symmetry": "B1", "area_percent_of_strongest": null, "kinetic_energy_and_motion": "O 97%"}, {"frequency_cm-1": 565, "symmetry": "A2", "area_percent_of_strongest": null, "kinetic_energy_and_motion": "O 99%"}, {"frequency_cm-1": 664, "symmetry": "B2", "area_percent_of_strongest": null, "kinetic_energy_and_motion": "O 83%, Ti 15%; stretches Ti–O"}, {"frequency_cm-1": 682, "symmetry": "A1", "area_percent_of_strongest": null, "kinetic_energy_and_motion": "O 81%, Ti 17%; stretches Ti–O"}, {"frequency_cm-1": 717, "symmetry": "B2", "area_percent_of_strongest": null, "kinetic_energy_and_motion": "O 87%; stretches Ti–O"}, {"frequency_cm-1": 736, "symmetry": "A1", "area_percent_of_strongest": null, "kinetic_energy_and_motion": "O 89%; stretches Ti–O"}, {"frequency_cm-1": 755, "symmetry": "B2", "area_percent_of_strongest": null, "kinetic_energy_and_motion": "O 97%; stretches Ti–O"}, {"frequency_cm-1": 779, "symmetry": "A1", "area_percent_of_strongest": null, "kinetic_energy_and_motion": "O 98%"}], "optical_modes_by_where_symmetry_allows_them": {"Raman": "13A2", "Raman and infrared": "21A1 + 16B1 + 22B2"}, "mean_electronic_permittivity": 5.76}, "structure": {"cell": {"a": 5.692, "b": 28.484, "c": 4.302}, "sites": [["Pb", "2a", 0, 0, 0], ["Pb", "4e", 0, 0.2032, 0.0131], ["Pb", "4e", 0, 0.3966, 0.0047], ["Zr", "2b", 0, 0.5, 0.5668], ["Zr", "4e", 0, 0.1037, 0.5698], ["Ti", "4e", 0, 0.2977, 0.5634], ["O", "2b", 0, 0.5, 0.1096], ["O", "4c", 0.25, 0.25, 0.6586], ["O", "4e", 0, 0.1043, 0.1116], ["O", "4e", 0, 0.2967, 0.1571], ["O", "8f", 0.2369, 0.3457, 0.6532], ["O", "8f", 0.2477, 0.0516, 0.6505]], "relaxed_in": "r²SCAN", "starting_structure": "a calculated one from the Alexandria database"}, "ground_state": {"method": "r²SCAN", "program": "dft", "energy_above_hull_meV_per_atom": 31, "magnetic_order": "none"}, "notes_on_the_results": {"notes": ["Its lines under 50 cm⁻¹ aren't counted among the strongest, in the shares or in the efficiencies. They lie close to the laser's own line, and their areas go nearly as the inverse square of an unsure frequency. As calculated, and in percent of the strongest line above 50 cm⁻¹, those areas are 127 at 36, 9 at 39, 116 at 44 and under 1 at 47 cm⁻¹.", "By the unsettled areas, the line of largest area above 50 cm⁻¹, at 151 cm⁻¹ and of symmetry A1, has an efficiency of 288 × 10⁻⁹ per cm and steradian, and 12% of the area of all the transverse lines above 50 cm⁻¹. Together, they have 2462 × 10⁻⁹ per cm and steradian.", "No strongest line or area counts as a value, since the structure is unstable as calculated.", "In the vibration at 151 cm⁻¹, with the largest move of an atom taken as 0.1 Å, the first-order changes of length include −0.03 to +0.03 Å for Zr–O (1.97 to 2.34 Å long, and changing most at 2.34).", "For the three strongest lines above 50 cm⁻¹ by the unsettled areas, the sites with at least 15% of the kinetic energy are: Zr2 (39%) in the A1 line at 151 cm⁻¹; Zr1 (31%) and Zr2 (28%) in the A1 line at 162 cm⁻¹; O5 (82%) in the B1 line at 516 cm⁻¹. An element's sites are numbered in the structure's order.", "An imaginary frequency means that in r²SCAN the crystal would distort along that vibration. Moving the atoms along the vibration at 48i cm⁻¹ would lower the space group to Cm.", "Polar modes are given at their transverse frequencies, with only the Raman area that is scattered within about 15 cm⁻¹ of those. Their longitudinal and oblique waves scatter at other frequencies, up to 790 cm⁻¹, and are left out of the lines, the total and the shares.", "Its harmonic spectrum, by frozen waves, has a mode of 47i cm⁻¹ at Γ, so the crystal may distort at 0 K, and all of this is for the undistorted structure."]}, "run_times": {"this_property": ["r²SCAN DFPT Γ-point phonons, permittivity and Born charges with their ground state (25 atoms, 30 k-points, further k-points of its own for the field's response): 2.6 min on 16 vCPUs (AMD EPYC).", "r²SCAN DFPT Raman tensors and χ⁽²⁾ with their ground state (25 atoms, 12 k-points, 84-point k-mesh for the density and further k-points of its own for the field's response): 3.9 min on 16 vCPUs (AMD EPYC).", "Together these used 1.8 vCPU-hours."]}}